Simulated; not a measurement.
{"material": "amorphous Sn₄₂Si₂₄Zr₂₀In₁₄ oxide", "nominal_atomic_percent": {"In": 4.78, "O": 65.87, "Si": 8.19, "Sn": 14.33, "Zr": 6.83}, "how_its_cells_were_made": "The learned potential PET-MAD-S 1.6 cooled 6 melts of about 98 atoms (starting temperature 3400 to 4400 K) at 75 to 96 K/ps, with its pressure corrected to DFT's, to 45% of their starting temperature, and then to 300 K in a few ps. VASP, in r²SCAN+rVV10 without spin, then relaxed each glass's atoms and volume at 0 K. Springs kept the hot anions from pairing. So fast a quench leaves more disorder than a real glass has, and the composition may really crystallise or unmix.", "cell": "Number 1 of 6. One cell's values scatter about the glass's.", "atoms_in_the_cell": {"In": 4, "O": 64, "Si": 8, "Sn": 14, "Zr": 7}, "structure": {"method": "A learned potential's quench, last relaxed in r²SCAN+rVV10 by our DFT code.", "cubic_cell_side_angstrom": 10.852, "positions_angstrom": {"In": [[6.98, 2.06, 3.02], [6.84, 0.21, 6.21], [4.53, 2.53, 7.55], [7.35, 3.5, 6.09]], "O": [[5.29, 4.08, 6.19], [3.36, 1.83, 0.81], [7.51, 6.59, 2.69], [3.96, 9.58, 8.66], [4.68, 0.25, 6.32], [9.15, 1.05, 10.07], [1.2, 0.31, 10.09], [8.26, 10.11, 7.44], [8.29, 3.42, 10.7], [4.04, 4.39, 8.67], [7.08, 9.39, 2.86], [3.6, 9.22, 4.77], [0.44, 1.46, 7.84], [10.52, 0.54, 5.48], [3.02, 10.73, 2.82], [0.53, 4.68, 4.01], [0.24, 6.62, 5.81], [5.03, 7.02, 7.58], [4.44, 7.71, 2.4], [0.73, 8.97, 4.6], [10.62, 4.31, 1.1], [8.32, 6.3, 7.11], [9.92, 8.56, 9.41], [0.43, 3.9, 6.42], [2.45, 4.85, 0.26], [9.91, 5.7, 9.07], [7.18, 5.6, 9.47], [7.1, 4.03, 2.24], [0.21, 6.72, 0.55], [0.47, 1.31, 1.61], [2.62, 5.27, 5.79], [3.85, 7.28, 9.99], [2.1, 6.8, 2.53], [5.76, 6.25, 0.63], [0.53, 2.92, 10.0], [4.93, 2.09, 3.95], [8.97, 9.46, 0.82], [1.6, 8.49, 9.7], [2.5, 7.79, 7.16], [4.78, 4.05, 1.05], [9.22, 2.49, 2.61], [7.5, 0.72, 1.56], [6.54, 1.97, 7.38], [1.51, 5.81, 8.55], [3.39, 9.58, 0.44], [0.1, 9.23, 7.07], [9.05, 8.32, 5.24], [6.15, 8.97, 5.98], [7.21, 8.22, 8.63], [3.14, 2.5, 5.95], [9.44, 10.49, 3.16], [3.0, 4.36, 3.09], [6.68, 0.29, 9.44], [8.31, 3.79, 7.94], [2.82, 2.11, 8.9], [6.53, 8.67, 0.01], [1.57, 1.73, 4.17], [10.23, 7.17, 3.23], [2.04, 10.83, 6.12], [1.1, 9.46, 1.71], [5.79, 2.94, 9.89], [7.82, 4.78, 4.62], [5.32, 5.35, 3.59], [7.68, 1.67, 4.94]], "Si": [[0.96, 5.12, 5.5], [3.22, 8.81, 9.88], [6.96, 5.24, 3.37], [0.62, 10.1, 5.84], [1.25, 1.64, 9.19], [8.47, 5.35, 8.41], [10.43, 7.74, 4.71], [8.24, 10.24, 2.12]], "Sn": [[6.33, 7.91, 1.84], [0.62, 5.02, 10.2], [10.85, 8.69, 0.3], [6.61, 4.4, 0.29], [4.11, 3.93, 4.61], [9.87, 2.4, 0.65], [2.19, 0.31, 0.99], [1.14, 2.06, 6.14], [0.38, 5.74, 2.37], [3.33, 5.96, 7.66], [7.82, 8.21, 6.75], [4.19, 9.03, 6.74], [5.81, 7.2, 9.55], [3.67, 3.29, 10.44]], "Zr": [[10.47, 1.26, 3.47], [7.53, 2.04, 9.24], [2.77, 8.7, 2.99], [3.79, 5.67, 1.86], [3.48, 0.68, 4.62], [0.52, 7.66, 8.13], [8.04, 9.81, 9.67]]}}, "density": {"method": "The volume that VASP's r²SCAN+rVV10 gave after the learned potential's quench.", "known_error": "It was 4% from the measured density (root mean square) in 45 oxide glasses and dense films.", "g_per_cm3": 5.21}, "thermal_conductivity": {"method": "Calculated by the harmonic theory of Allen and Feldman, in r²SCAN+rVV10 without spin, by our plane-wave PAW DFT code. That relaxed the cell's atoms again at its volume, to 0.003 eV/Å, and found its force constants by perturbation theory, at 500 eV and Γ. They were interpolated to 4×4×4 wavevectors, with the long-ranged forces of the Born charges. A mode's diffusivity sums its couplings to the others by the heat flux, and we gave that sum's delta function a Gaussian's standard deviation of 1.2 meV, which is four spacings of the lower half of the modes. The modes have Bose–Einstein statistics, and the structure is frozen at every temperature. Anharmonicity, the long free paths of sound waves, any electrons' heat and a film's interfaces are left out.", "known_error": "It usually reads low, and it failed its check on films. For about 55 bulk oxide glasses at room temperature, it gave a median 0.8 of the measured value, and 0.65 to 1.1 for eight in ten. About a quarter of those were measured as diffusivities, which we multiplied by our own heat capacities. For 19 oxide and nitride films the median was 0.8 too, but that range was 0.5 to 1.6, and it predicted the changes between one laboratory's films no better than assuming none. In–Zn and In–Ga–Zn oxides read 0.45 to 0.75, and no oxide of Hf or Zr could be checked. Other temperatures are nearly unchecked, and the cold values can be much lower still, as Si₃N₄'s was at 100 K.", "cautions": ["Some of these results are doubtful; see the notes after them."], "at_300_k_w_per_m_k": 0.702, "along_x_y_and_z_at_300_k_w_per_m_k": [0.63, 0.733, 0.743], "by_temperature_w_per_m_k": {"100 K": 0.384, "150 K": 0.51, "200 K": 0.597, "250 K": 0.658, "300 K": 0.702, "400 K": 0.757, "500 K": 0.788, "600 K": 0.807}, "notes_on_the_results": {"cautions": ["In this cell, some interpolated modes away from Γ are imaginary, and are left out."]}}, "dielectric_response": {"method": "Perturbation theory in r²SCAN+rVV10 by our DFT code, on a shifted 2×2×2 mesh, with the ions' part from the harmonic modes at Γ. One soft mode can dominate that part in a cell.", "known_error": "These weren't themselves checked against measurements. In 356 oxide cells both constants were a median 2% above those of a method in VASP, whose static constant erred by about 25% against measured oxides. That one was 1.6 to 1.8 times too high for five of nine films with much La or Zr, and only 0.4 to 0.6 of the four highest measured constants, those of Nb₂O₅, SrTa₂O₆, LaLuO₃ and a bismuth borate.", "electronic_dielectric_constant": 3.69, "static_dielectric_constant": 12.5, "mean_born_charges_e": {"In": 3.19, "O": -2.02, "Si": 3.37, "Sn": 4.02, "Zr": 4.79}}, "run_times": ["r²SCAN+rVV10 relaxation, perturbation theory with a field and Allen–Feldman sums in our DFT code (97 atoms): 524 s on 16 vCPUs (AMD EPYC)."]}